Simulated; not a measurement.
{"material": "amorphous Nb₀.₈Ti₀.₂O₂.₄ on monolayer WS₂", "family": "amorphous insulators on monolayer channels", "design": {"channel": "WS2", "host": "Nb", "guest": "Ti", "share": 0.2, "nitrogen": 0}, "what": "band alignment of amorphous Nb₀.₈Ti₀.₂O₂.₄ and monolayer WS₂, as the mean of 15 stacks", "method": "A stack is periodic, with one perfect trigonal prismatic sheet of 12 formula units between the two faces of a film of the insulator. The film was melted and quenched alone by the learned potential PET-MAD, with every mass set to 25 u, and four hydrogens on each face, which extra anions balance (two H₂O in an oxide). Restraints kept it within 21 Å, the anions apart, and each hydrogen on an anion near its face. That potential, with D3's dispersion, laid the sheet on the film and set the stack's height. Then r²SCAN+rVV10 relaxed its atoms for up to about eight steps at Γ, and r²SCAN at one other k-point lined up the sheet and the film's middle by the potentials at their atoms. The insulator's edges are medians over 6 cells of the glass alone, which PET-MAD quenched and r²SCAN relaxed. They are from PBE0 with 1/ε∞ of exact exchange, in one snapshot of PET-MAD's zero-point and 300 K vibrations. The sheet is cut from the 2H crystal, as r²SCAN+rVV10 relaxes that. Its edges are the free sheet's in HSE06, each moved as spin–orbit coupling moves r²SCAN's. The code is our DFT code, but for the crystal, the spin–orbit shifts and the glass's ε∞, which are VASP's. VASP is version 6.6.1, in our patched build r9 for the channel, and our patched build r10 for the permittivity. Stacks and cells of the glass are tested by their structures, with limits of our own, and those that fail are left out of the means. A stack fails if its film flew apart in the melt, if its film is polarised, if it holds a molecule of N₂, or if it partly crystallised. A cell of the glass fails for either of the last two reasons, and also counts as partly crystallised if neighbouring cations' bond-order vectors q₆ overlap by over 0.5 on average. One with a bond between two anions is also run in r²SCAN on 2×2×2 k-points, and fails unless it has a gap of at least 0.5 eV there. Any that fail several tests are counted under only one. The method's own check against measurements was made without these tests. A film counts as polarised if its ions' formal charges, such as −2 for O, add up to a dipole of over 15 e Å, or if its potential varies by over 1 eV with depth. That potential is r²SCAN's at the atoms, less the bulk glass's, averaged over each of six layers 3 Å deep, and without the part that the two surfaces share in the median of this design's films. In 2 of the 6 cells of the glass that count, the conduction edge passes over a different number of empty levels in the snapshot than at rest, so its shift with the vibrations is partly a change of level. PET-MAD gives forces in two ways, as the gradient of its energy and by a quicker direct prediction, which needn't agree with it. The glass alone was quenched with the gradient. The stacks, and the glasses in the method's own check against measurements, were quenched with the direct forces. The optical permittivity is from r²SCAN in VASP.", "check_against_measurements": {"summary": "This method failed its check, against 20 barriers for holes by photoemission on MoS₂ and WS₂ of one or more layers. A change of insulator was 1.31 eV off (root mean square), where 0.5 was allowed and predicting no change gives 1.28. The values were 1.0 eV off, and the worst, one each of TiO₂ and ZnO, 2.5 eV. Three changes of channel on silica were 0.95 eV off, against 0.57. Six conduction edges by internal photoemission were from 0.4 eV too low to 1.4 eV too high. These figures are from before hydrogen was tethered to the anions in the melt. The channel's gap, which the barrier for electrons subtracts, is unchecked, as are the density, the permittivity and the bonds.", "properties": {}}, "caveats": ["A stack has a gap if r²SCAN gives it over 0.3 eV at its one k-point. The others are averaged in, and the mean is unsound if they are the majority.", "By our own rule, a cell is partly crystallised if its cations' strongest Bragg peak is over half a perfect crystal's. Glassy ones have 0.15 to 0.4 of it, and some lie between.", "The hybrid's gaps of these glasses can miss those of real films by about 2 eV either way. Silica's is 9.9 eV against a measured 8.9 (Afanas'ev and Stesmans, 2000).", "The quick quench leaves defects in some films, such as molecules of water, or silicon with under four anions."], "caution": "Some of these results are doubtful; see the notes after them.", "percent_of_stacks_with_a_gap": 100.0, "channel_gap_ev": 2.09, "values": {"electron_barrier_ev": -0.155, "hole_barrier_ev": 2.971, "insulator_gap_ev": 4.906, "density_g_cm3": 3.689, "optical_permittivity": 4.135}, "standard_errors_of_sampling": {"electron_barrier_ev": 0.097, "hole_barrier_ev": 0.116, "insulator_gap_ev": 0.125, "density_g_cm3": 0.089, "optical_permittivity": 0.109}, "standard_deviation_between_stacks_ev": 0.31, "with_the_glass_edges_from": {"r2scan": {"electron_barrier_ev": -0.767, "hole_barrier_ev": 2.175}, "hse06": {"electron_barrier_ev": -0.405, "hole_barrier_ev": 2.861}, "dielectric_dependent_pbe0_at_rest": {"electron_barrier_ev": -0.073, "hole_barrier_ev": 3.225}}, "tests_of_the_structures": {"stacks": {"calculated": 16, "passed": 15, "polarised": 1}, "cells_of_the_glass": {"calculated": 6, "passed": 6}}, "estimate_for_four_sheets": {"how": "No such stack was calculated. Four free sheets' edges are placed by the potentials at their outermost sheet's atoms, in the monolayer's line-up. They are from a 6×6 k-mesh, which can widen the gap by about 0.1 eV.", "electron_barrier_ev": -0.12, "hole_barrier_ev": 3.352, "channel_gap_ev": 1.674}, "definitions": "The barrier for holes is the channel's valence edge less the insulator's, and that for electrons is the insulator's conduction edge less the channel's. By our own rule, the glass's valence edge passes over one filled level for every 20 anions, which in oxides usually puts it 0.2 to 0.7 eV under the highest, and with nitrogen can put it further. Its conduction edge passes over up to as many empty levels that are spread over fewer than ten atoms.", "notes_on_the_results": {"caveats": ["The barriers rest on the dipoles of the film's faces, which the potential and the assumed amount of hydrogen set, and the standard errors leave that out. The potential feels no long-range field, and nothing keeps a film unpolarised. So a stack's barriers are for the film's middle, between faces whose own can differ by up to 1 eV in the stacks that count. An insulator that is grown on a sheet may meet it quite differently, and its screening of the sheet's gap isn't included."]}, "run_times": ["r²SCAN and HSE06 on the channel in our DFT code, 2 runs (3 to 12 atoms): 22 to 28 s each on 16 vCPUs (AMD EPYC, Intel Xeon).", "melt and quench of the film with PET-MAD, 16 runs (114 atoms): 836 to 2,286 s each on 4 vCPUs (AMD EPYC, Intel Xeon).", "relaxation of the sheet on the film with PET-MAD and D3, 16 runs (150 atoms): 235 to 990 s each on 4 vCPUs (AMD EPYC, Intel Xeon).", "r²SCAN+rVV10 relaxation of the stack in our DFT code, 16 runs (150 atoms): 60 to 110 s each on 16 vCPUs (AMD EPYC).", "melt, quench and vibrations of the glass with PET-MAD, on its energy's gradient, 6 runs (102 atoms): 1,622 to 1,742 s each on 4 vCPUs (Intel Xeon).", "r²SCAN relaxation of the glass in our DFT code, 6 runs (102 atoms): 214 to 2,895 s each on 16 vCPUs (AMD EPYC, Intel Xeon).", "levels of the glass in our DFT code, once with HSE06 and twice with dielectric-dependent PBE0, 6 runs (102 atoms): 273 to 605 s each on 16 vCPUs (AMD EPYC, Intel Xeon)."]}